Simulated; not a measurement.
{"formula": "CsTl2NbS4", "space_group": "I-42m", "property": "relaxed structure and formation energy", "method": {"name": "r²SCAN+rVV10", "program": "our DFT code", "known_error": "On compounds with a large volume per atom in our tests, it missed measured formation enthalpies by 0.06 eV per atom and volumes by 1.7% on average. Its competing phases and elements may have used any of our builds. Put on one zero, their energies agreed within 0.13 meV per atom in nine of ten, but about one magnetic run in fifty ended in another state."}, "notes": ["A learned potential took the relaxation's first steps, and DFT finished it. No distortion of lower symmetry was looked for, except any that an order of spins or orbitals brings, so the crystal may be unstable against one.", "The values with spin–orbit coupling rest on a further run, with no atom moved. All the others leave it out. In our tests on six compounds, our DFT code and VASP differed by 0.01 eV per atom on average in the coupling's effect on the formation energy.", "The hull is built from a list of measured and predicted phases of these elements, in the same method. Most of those were relaxed by a learned potential and then loosely by DFT, which in a few left the potential's cell as it was.", "In our tests the cohesive energies of 22 transition metals missed by 0.4 eV per atom on average, and a compound carries its elements' errors in proportion.", "Without spin–orbit coupling, which lowers free atoms of Tl, Pb, Bi and Po, the cohesive energy is too high.", "The formation energy is relative to bcc Cs, hcp Tl, bcc Nb and orthorhombic S₈.", "Our list of phases has no other structure of this formula, so none was compared.", "The gap in r²SCAN+rVV10 is typically 20 to 30% too narrow, by our tests.", "With spin–orbit coupling a gap in r²SCAN+rVV10 is usually too narrow, so it needn't be nearer the real one than the gap without."], "values": {"formation_energy_eV_per_atom": -1.004, "energy_above_hull_meV_per_atom": 19, "cohesive_energy_eV_per_atom": 4.07, "band_gap_eV": 2.65, "gap_is_direct": true, "least_direct_gap_eV": 2.65, "density_g_per_cm3": 5.19, "volume_Å3_per_atom": 30.52, "magnetic_order": "none", "formation_energy_with_spin_orbit_eV_per_atom": -0.967, "band_gap_with_spin_orbit_eV": 2.51, "least_direct_gap_with_spin_orbit_eV": 2.54, "dimensions_of_bonding": 3, "is_polar": false, "nearest_neighbours_Å": {"Nb–S": 2.29, "Tl–S": 3.1, "Cs–S": 3.46}, "neighbours": {"Cs": "8 S (4 at 3.46 and 4 at 3.73 Å) and 4 Tl at 3.84 Å [CsS₈ triangular dodecahedron]", "Tl": "4 S at 3.10 Å, 2 Cs at 3.84 Å and 2 Nb at 3.84 Å", "Nb": "4 S at 2.29 Å [NbS₄ tetrahedron]", "S": "1 Nb at 2.29 Å, 2 Tl at 3.10 Å and 2 Cs at 3.46 and 3.73 Å"}, "lowest_mixture_of_other_formulas": [{"formula": "Tl3NbS4", "space_group": "I-43m", "share_of_atoms": 0.5, "formation_energy_eV_per_atom": -0.772, "structure_is_from": "the Materials Project"}, {"formula": "Cs2TlNbS4", "space_group": "P-1", "share_of_atoms": 0.5, "formation_energy_eV_per_atom": -1.274, "structure_is_by_analogy": true}], "energy_above_that_mixture_meV_per_atom": 19}, "structure": {"cell": {"a": 7.675, "c": 8.291}, "sites": [["Cs", "2a", 0, 0, 0], ["Tl", "4c", 0, 0.5, 0], ["Nb", "2b", 0, 0, 0.5], ["S", "8i", 0.1759, 0.1759, 0.3485]], "relaxed_in": "r²SCAN+rVV10", "before_relaxation": {"source": "a calculated one from the Open Quantum Materials Database", "space_group": "I-42m", "cell": {"a": 7.784, "c": 8.472}, "sites": [["Cs", "2a", 0, 0, 0], ["Tl", "4c", 0, 0.5, 0], ["Nb", "2b", 0, 0, 0.5], ["S", "8i", 0.1746, 0.1746, 0.3509]]}}, "notes_on_the_results": {"notes": ["Through its 4 S, Tl shares edges with 2 Nb, and corners with 4 Tl (Tl–S–Tl 122°). Through its 4 S, Nb shares edges with 4 Tl. That count leaves out Cs.", "The relaxed crystal is itself among the listed phases, one from OQMD.", "No moments survive from a start with parallel spins.", "The band gap is direct, at the zone-boundary point k = (0.5, 0.5, 0). Here k is in the reciprocal axes of the conventional cell."]}, "run_times": {"relaxation_and_ground_state": ["The learned potential PET-MAD, first guess at the structure, which DFT may not use (8 atoms): 11 s on 4 vCPUs (AMD EPYC).", "Our DFT code, r²SCAN+rVV10 single point, 2 runs (8 atoms): 6 s (3×3×3 k-mesh) and 13 s (45 k-points, spin-polarised) on 4 vCPUs (Intel Xeon).", "Our DFT code, r²SCAN+rVV10 single point (8 atoms, 192 k-points): 5 s on 16 vCPUs (AMD EPYC).", "Our DFT code, r²SCAN+rVV10 relaxation (8 atoms, 45 k-points, 5 steps): 19 s on 4 vCPUs (Intel Xeon Platinum 8375C).", "Our DFT code, r²SCAN+rVV10 single point with band energies, 2 runs (8 atoms, 45 k-points): 7 s (bands at 10 k-points) and 15 s (bands at 34 k-points) on 4 vCPUs (AMD EPYC).", "Our DFT code, r²SCAN+rVV10+SOC single point with band energies, 2 runs (8 atoms, 3×3×3 k-mesh): 15 s (bands at 7 k-points) and 37 s (with a search for the band edges over many further k-points) on 4 vCPUs (Intel Xeon).", "Together these used 9.5 vCPU-minutes."]}}